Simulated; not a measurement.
{"formula": "Ca2SiS4", "space_group": "Pnma", "property": "point defect", "of": {"defect": "interstitial S"}, "method": {"name": "r²SCAN supercell at one k-point, searched from several starting structures in PBEsol, corrected for its size, and set against HSE06's band edges", "program": "VASP 6.6.1, with our DFT code for the band edges and the permittivity, and pydefect 0.10.1 for the correction"}, "notes": ["Charges from +2 to −2 were calculated, in a supercell of 56 atoms whose images lie 10.3 Å apart. There, at one mean-value k-point, away from Γ, VASP relaxed 16 defect structures with PBEsol, and then, with r²SCAN, the best at each charge that the defect held. A relaxation stops, often at its first step in the second functional, once it is predicted to gain under 4 meV more in the first or 8 meV in the second, and that gain is counted. One that runs out of steps may have up to 50 meV left. The size correction (after Kumagai and Oba) uses a static permittivity of 7.5 to 8.0 by axis.", "The remaining notes are on the crystal's structure and ground state.", "The gap in r²SCAN is typically 20 to 30% too narrow, by our tests."], "caution": "The crystal's structure or ground state is in some doubt; see the notes after the results.", "structure": {"cell": {"a": 13.585, "b": 8.19, "c": 6.218}, "sites": [["Ca", "4a", 0, 0, 0], ["Ca", "4c", 0.227, 0.25, 0.4828], ["Si", "4c", 0.4067, 0.25, 0.9055], ["S", "4c", 0.0532, 0.25, 0.7223], ["S", "4c", 0.4074, 0.25, 0.2455], ["S", "8d", 0.167, 0.5438, 0.2688]], "relaxed_in": "r²SCAN", "starting_structure": "a calculated one from the Materials Project"}, "values": {"host_band_gap_eV": 4.25, "stable_charges": [2, 1, 0, -2], "transition_levels": [{"charges": "+2/+1", "above_valence_band_eV": 0.56, "below_conduction_band_eV": 3.69}, {"charges": "+1/0", "above_valence_band_eV": 0.82, "below_conduction_band_eV": 3.43}, {"charges": "0/-2", "above_valence_band_eV": 2.6, "below_conduction_band_eV": 1.65}], "formation_energy_with_fermi_level_at_valence_band_top_eV": {"+2": -0.44, "+1": 0.13, "0": 0.95, "-1": 3.86, "-2": 6.16}, "formation_energy_with_fermi_level_in_mid_gap_eV": 0.95, "growth_for_these_energies": {"favours_the_defect": "most", "chemical_potentials_from_elements_at_0_K_eV": {"S": 0.0}, "in_equilibrium_with": ["elemental S"]}, "opposite_growth": {"chemical_potentials_from_elements_at_0_K_eV": {"S": -1.28}, "in_equilibrium_with": ["elemental Si", "solid CaS from the Materials Project"], "adds_to_formation_energy_eV": 1.28}, "unpaired_electrons": {"+2": 0, "+1": 1, "0": 0, "-2": 0}, "capture_of_a_carrier": {"charge_before": -2, "captures": "hole", "zero_phonon_line_eV": 2.3, "relaxation_energy_eV": 0.72, "mean_phonon_energy_meV": 26, "huang_rhys_factor": 27.3, "classical_barrier_to_nonradiative_capture_eV": 0.86, "emission_peak_if_radiative_eV": 1.57, "emission_width_at_300_K_eV": 0.47}}, "ground_state": {"method": "r²SCAN", "program": "our DFT code", "energy_above_hull_meV_per_atom": 0, "magnetic_order": "none"}, "notes_on_the_results": {"notes": ["Aligned by the mean electrostatic potential, HSE06's valence-band top lies 0.44 eV below r²SCAN's, and its conduction-band bottom 0.26 eV above r²SCAN's, whose gap is 3.55 eV with the supercell's settings. Unless it is said below, a deep level stays put while those edges move, so its depth changes by that edge's shift.", "The level (0/−2) takes more than one electron at once (negative U), and there the charge −1 lies 0.31 eV higher.", "At a charge of −2, it has 4 Ca at 2.67 to 2.88 Å and 3 S at 2.95 to 3.22 Å. At a charge of 0, it has 1 S at 2.07 Å, and one S atom has moved 0.7 Å away from it. At a charge of +1, with one unpaired electron and 71% of the atoms' spin on two S, it has 1 S at 2.01 Å, and one S atom has moved 0.7 Å away from it. At a charge of +2, it has 2 S at 2.09 Å, and 2 S atoms have moved 0.7 to 0.8 Å off their sites.", "At a charge of −2 the defect can capture a hole from the valence-band top, which frees 2.30 eV. The atoms then move, by 6.6 amu^½ Å in mass-weighted distance, and give 0.72 eV to phonons, so the emission peaks at 1.57 eV. Of that relaxation, 0.15 eV is the correction for the cell's size, mostly for the ions' polarisation beyond it. The motion and its forces are only those within the cell. By the forces that set off that motion, the phonons' mean energy is 26 meV, and so the Huang–Rhys factor is 27. That makes the band 0.32 eV wide at half its height in the cold, and 0.47 eV at 300 K. The two states' parabolas cross 0.86 eV up, which is the classical barrier to capture without light. Any error in HSE06's gap passes into these energies. This capture is at the level (−1/−2), 2.30 eV above the valence-band top and 1.96 eV below the conduction-band bottom. That isn't among the levels above, since the state at a charge of −1 misses being stable by 0.31 eV where it comes nearest. In that state, with one unpaired electron and 82% of the atoms' spin on two S, it has 3 Ca at 2.67 to 2.94 Å and 2 S at 2.70 to 3.00 Å. Stiff modes rule the phonons' mean energy, so the Huang–Rhys factor is a lower bound. The hole is taken from its band's edge, though by this method it first traps itself in this crystal, by 0.21 eV, which would lower the zero-phonon line by as much. In our tests in GaN, this method's emission peaks were 0.15 to 0.9 eV too low.", "With the Fermi level less than 0.22 eV above the valence-band top, or less than 1.17 eV below the conduction-band bottom, its energy is below zero, so it would form until it had pushed the Fermi level back.", "Each charge's spin was chosen at a k-point that splits degenerate levels, and in PBEsol unless another came close there, so a higher one may be the true one. Only its likeliest places were calculated, so a lower one may have been missed. Only the nearest neighbours are listed, so longer bonds may be left out. HSE06 often makes so wide a gap too narrow, by a few tenths of an eV or, in the widest, by over 2 eV, so levels may lie further from one edge or both than is given, and one just inside the true gap may be missed. The edges' error also passes into the formation energies of charged states, and of those with a shallow or localised carrier.", "The remaining notes are on the crystal's structure and ground state.", "Learned potentials relaxed some other structures of this formula and put them higher, and DFT didn't calculate them, so one may still be lower."], "on_the_method": {"known_error": "This sort of defect wasn't checked systematically, but donors' levels deeper than 0.1 eV were 0.4 eV from measured ones on average, and anion vacancies' 0.6 eV; formation energies were 0.5 eV off for Schottky and Frenkel pairs, nearly all in halides, and a like calculation of neutral oxygen vacancies was 0.8 eV off."}}, "run_times": {"this_property": ["Our DFT code, r²SCAN single point (28 atoms, 18 k-points): 15 s on 4 vCPUs (Intel Xeon 6975P-C).", "Our DFT code, HSE06 single point with band energies (28 atoms, 8 k-points, bands at 1 k-point): 2.2 min on 16 vCPUs (AMD EPYC).", "Our DFT code, r²SCAN single point with band energies (28 atoms, 32 k-points, bands at 4 k-points): 11 s on 16 vCPUs (AMD EPYC).", "Our DFT code, r²SCAN DFPT Γ-point phonons, permittivity and Born charges with their ground state (28 atoms, 18 k-points, further k-points of its own for the field's response): 91 s on 16 vCPUs (AMD EPYC).", "pydefect, finite-size charge corrections, 17 runs: 2 to 3 s each on 4 vCPUs (AMD EPYC), summing to 39 s.", "Its runs, timed or not, include those on the perfect crystal, and any on an element, but not those behind its hull of competing phases."]}}